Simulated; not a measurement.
{"formula": "GaVBr4", "space_group": "C2/m", "property": "altermagnetism and spin splitting", "method": {"name": "r²SCAN+U+rVV10 (U = 1 eV on V)", "program": "dft", "known_error": "Its classing of a given order agreed with a second analysis for all 137 antiferromagnets in our tests, so it is as sure as the calculated order and structure."}, "notes": ["The remaining notes are on the crystal's structure and ground state.", "In our tests on five chlorides and bromides, the gap in r²SCAN with a U was up to 1.5 eV too narrow.", "r²SCAN+U+rVV10 can choose the wrong magnetic order, or give one to a crystal that really has none."], "structure": {"cell": {"a": 13.614, "b": 7.621, "c": 13.787, "beta": 107.16}, "sites": [["Ga", "2a", 0, 0, 0], ["Ga", "2d", 0, 0.5, 0.5], ["Ga", "4i", 0.2443, 0, 0.2495], ["V", "8j", 0.0089, 0.2489, 0.2654], ["Br", "4i", 0.1088, 0, 0.8382], ["Br", "4i", 0.1237, 0, 0.3757], ["Br", "4i", 0.3805, 0, 0.6151], ["Br", "4i", 0.3968, 0, 0.1532], ["Br", "8j", 0.1062, 0.2593, 0.6109], ["Br", "8j", 0.1346, 0.2592, 0.154]], "relaxed_in": "r²SCAN+U+rVV10 (U = 1 eV on V)", "starting_structure": "a calculated one from the Alexandria database"}, "values": {"is_altermagnet": false, "largest_spin_moment_within_a_sphere_μB": 2.52, "best_other_order_less_best_altermagnet_meV_per_magnetic_atom": -112}, "ground_state": {"method": "r²SCAN+U+rVV10", "program": "dft", "energy_above_hull_meV_per_atom": 97, "magnetic_order": "antiferromagnetic"}, "notes_on_the_results": {"notes": ["In the calculated order, spins are parallel out to 3.83 Å, and opposed in all of the V–V pairs at 6.54 Å and in none at 6.81 Å. The real crystal's pattern can be another.", "It isn't an altermagnet, since a translation takes one spin's atoms to the other's, which makes the two spins' bands the same at every k-point. Of the orders that were searched, the best altermagnet lies 112 meV per V higher. That compares the best order of each sort on the structure and k-points of the search's rougher runs, and so leaves out what each gains by relaxing.", "The remaining notes are on the crystal's structure and ground state.", "The crystal's relaxation began in space group Imma with 12 atoms in the primitive cell, and didn't keep that symmetry.", "Against the structure on which the magnetic orders were first compared, the lowest one's relaxation shifts atoms by up to 0.33 Å."]}}